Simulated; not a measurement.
{"formula": "La2Ti2O7", "space_group": "P2_1", "property": "relaxed structure and ground state", "method": {"name": "vdW-DF2", "program": "VASP 6.6.1", "in_general": "The crystal is relaxed with density functional theory in VASP, a plane-wave PAW code, using vdW-DF2, a nonlocal van der Waals functional, with spin. DFT starts from a learned potential's guess (PET-MAD or PET-OMat) where that lies near the starting structure, and from the starting structure too where the guess goes far. A few collinear magnetic orders are tried wherever a moment survives, and the relaxation keeps the starting symmetry unless such an order lowers it. All this is at 0 K, for perfectly ordered crystals, without zero-point energy, spin–orbit coupling or a Hubbard U. VASP gives the energies, forces and stresses, and our own optimiser moves the atoms and the cell, with the stress corrected for the finite cutoff."}, "structure": {"cell": {"a": 7.893, "b": 5.74, "c": 13.46, "beta": 98.48}, "sites": [["La", "2a", 0.1473, -0.043, 0.0801], ["La", "2a", 0.228, 0.5671, 0.4068], ["La", "2a", 0.2799, 0.0718, 0.6163], ["La", "2a", 0.3503, 0.5, 0.8879], ["Ti", "2a", 0.034, 0.5586, 0.6228], ["Ti", "2a", 0.0749, 0.0119, 0.8228], ["Ti", "2a", 0.4158, 0.5072, 0.1736], ["Ti", "2a", 0.4716, 0.0599, 0.3754], ["O", "2a", 0.0393, 0.3132, 0.5223], ["O", "2a", 0.0273, 0.876, 0.6846], ["O", "2a", 0.0825, 0.7538, 0.9047], ["O", "2a", 0.1097, 0.3722, 0.7292], ["O", "2a", 0.1231, 0.231, 0.9298], ["O", "2a", 0.1736, 0.6022, 0.1941], ["O", "2a", 0.2225, 0.0225, 0.3895], ["O", "2a", 0.2732, 0.6488, 0.593], ["O", "2a", 0.3276, -0.0109, 0.8075], ["O", "2a", 0.3811, 0.2373, 0.1068], ["O", "2a", 0.4041, 0.7198, 0.0609], ["O", "2a", 0.4357, 0.3781, 0.3165], ["O", "2a", 0.4723, 0.3132, 0.5237], ["O", "2a", 0.4942, 0.8743, 0.2687]], "relaxed_in": "vdW-DF2", "starting_structure": "a measured one from the Crystallography Open Database", "before_relaxation": {"space_group": "P2_1", "cell": {"a": 7.8, "b": 5.546, "c": 13.011, "beta": 98.6}, "sites": [["La", "2a", 0.1475, 0, 0.0836], ["La", "2a", 0.2259, 0.587, 0.4007], ["La", "2a", 0.2789, 0.0913, 0.6138], ["La", "2a", 0.3502, 0.5387, 0.8909], ["Ti", "2a", 0.032, 0.5783, 0.6191], ["Ti", "2a", 0.078, 0.0467, 0.8228], ["Ti", "2a", 0.4167, 0.5438, 0.1737], ["Ti", "2a", 0.4729, 0.0815, 0.38], ["O", "2a", 0.03, 0.3173, 0.516], ["O", "2a", 0.033, 0.8813, 0.687], ["O", "2a", 0.089, 0.7873, 0.909], ["O", "2a", 0.098, 0.3723, 0.726], ["O", "2a", 0.121, 0.2633, 0.932], ["O", "2a", 0.175, 0.6203, 0.2], ["O", "2a", 0.224, 0.0423, 0.391], ["O", "2a", 0.275, 0.6433, 0.59], ["O", "2a", 0.327, 0.0183, 0.812], ["O", "2a", 0.387, 0.2723, 0.102], ["O", "2a", 0.401, 0.7523, 0.06], ["O", "2a", 0.441, 0.3863, 0.311], ["O", "2a", 0.479, 0.3153, 0.52], ["O", "2a", 0.483, 0.8783, 0.271]]}}, "values": {"volume_Å3_per_atom": 13.71, "density_g_per_cm3": 5.35, "formation_energy_eV_per_atom": -3.688, "band_gap_eV": 2.88, "least_direct_gap_eV": 2.89, "magnetic_order": "none"}, "measured": ["Measured at an unlisted temperature: a = 7.800 Å, b = 5.546 Å, c = 13.011 Å and β = 98.60° (Gasperin, Acta Crystallographica B, 1975; COD 1001022). The relaxed volume is 8.4% larger. In the measured cell, the relaxed fractional coordinates put every atom within 0.16 Å of its measured place."], "notes_on_the_results": {"notes": ["Relaxed La₂Ti₂O₇: space group P2_1, 44 atoms in the primitive cell, 13.71 Å³ per atom, 5.35 g/cm³", "Neighbours: La1 has 7 O at 2.43 to 2.62 Å [2 more O at 3.48 to 3.53 Å]. La2 has 10 O at 2.44 to 3.13 Å [2 more O at 3.48 Å]. La3 has 9 O at 2.45 to 3.03 Å [3 more O at 3.26 to 3.33 Å]. La4 has 9 O at 2.49 to 3.12 Å [1 more O at 3.29 Å]. Ti1, Ti2, Ti3 and Ti4 have 6 O (5 at 1.79 to 2.06 and 1 at 2.44 to 2.50 Å) [TiO₆ octahedron, uneven bonds, angles 76 to 104°]. O1 and O13 have 2 Ti (1 at 1.96 to 1.97 and 1 at 2.44 to 2.47 Å) and 3 La at 2.52 to 2.82 Å. O2, O6 and O12 have 2 Ti at 1.99 to 2.05 Å (134 to 146° apart) and 2 La at 2.44 to 2.84 Å. O3, O5 and O11 have 1 Ti at 1.84 to 1.94 Å and 3 La at 2.48 to 2.63 Å. O4 and O14 have 2 Ti (1 at 1.82 and 1 at 2.46 to 2.50 Å) and 2 La at 2.69 to 2.79 Å. O7 and O9 have 2 Ti at 2.01 to 2.04 Å (164 to 165° apart) and 3 La (1 at 2.59 to 2.62 and 2 at 3.00 to 3.13 Å). O8 has 2 Ti at 2.05 and 2.06 Å (143° apart) and 2 La at 2.45 and 2.52 Å. O10 has 1 Ti at 1.79 Å and 2 La at 2.43 and 2.51 Å. The shortest La–Ti distance is 3.41 Å, Ti–Ti 3.72 Å and La–La 3.93 Å.", "Formation energy: −3.688 eV per atom, from double hcp La (space group P6_3/mmc), hcp Ti (space group P6_3/mmc) and O₂ molecules.", "Magnetism: no moments survive from a start with parallel spins.", "Band gap (vdW-DF2): 2.88 eV, indirect, from a point near k = (0, 0.19, 0) to Γ. At their nearest, the two edges' k-points lie 0.21 Å⁻¹ apart. The least direct gap is 2.89 eV, at Γ. Here k is in the reciprocal axes of the conventional cell."]}, "run_times": {"this_calculation": ["The learned potential PET-MAD, first guess at the structure, which DFT may not use (44 atoms): 22 s on 4 vCPUs (AMD EPYC).", "VASP, vdW-DF2 single point, 2 runs (44 atoms): 31 min (36 k-points) and 35 min (8 k-points, spin-polarised, light settings) on 32 vCPUs.", "The learned potential PET-OMat, finite-difference Hessian to precondition DFT's relaxation (44 atoms): 34 s on 4 vCPUs (AMD EPYC).", "VASP, vdW-DF2 relaxation (44 atoms, 8 k-points, 13 steps): 95 min on 32 vCPUs (Intel Xeon).", "VASP, vdW-DF2 single point with band energies (44 atoms, 18 k-points, bands at 108 k-points): 2.6 h on 32 vCPUs (Intel Xeon).", "Together these used 171 vCPU-hours."]}}